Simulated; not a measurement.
{"formula": "WB2", "space_group": "P6_3/mmc", "property": "the elastic constants, and the bulk, shear and Young's moduli", "method": {"name": "small strains, starting from the crystal as relaxed in optB88-vdW", "program": "VASP 6.6.1", "run_in": "optB88-vdW", "as_run": ["VASP strained the relaxed crystal, in optB88-vdW."], "in_general": "The cell is strained slightly along each independent direction, its atoms are relaxed, and the elastic constants are read from the stresses, in the ground state's own method and magnetic order. The moduli are Hill's means for a dense polycrystal at 0 K. They say how a perfect crystal gives at first, and nothing of when it yields or breaks. Our DFT code, VASP or ABINIT gives the forces and stresses, and our own scripts fit the constants to them. Outside our DFT code they also relax the atoms, and they correct VASP's stress for its cutoff.", "caveats": ["This compound was long called W₂B₅, but is now known to be W₂B₄."]}, "notes": ["VASP strained the relaxed crystal, in optB88-vdW."], "values": {"bulk_modulus_in_GPa": 317, "shear_modulus_in_GPa": 211, "Young's_modulus_in_GPa": 518}, "structure": {"cell": {"a": 3.016, "c": 14.134}, "sites": [["W", "4f", "1/3", "2/3", 0.6343], ["B", "2b", 0, 0, 0.25], ["B", "2c", "1/3", "2/3", 0.25], ["B", "4f", "1/3", "2/3", 0.0227]], "relaxed_in": "optB88-vdW", "starting_structure": "a calculated one from the Materials Project"}, "notes_on_the_results": {"notes": ["Elastic constants in GPa (atoms relaxed under strains of about 2%, x along a and y in the plane of a and b): C₁₁ = 580, C₁₂ = 146, C₁₃ = 191, C₃₃ = 642, C₄₄ = 207.", "A polycrystal, by Hill's mean: bulk modulus 317 GPa, shear modulus 211 GPa, Young's modulus 518 GPa, Poisson's ratio 0.23."]}, "run_times": {"this_calculation": ["The learned potential PET-OMat, finite-difference Hessian to precondition DFT's relaxation, 4 runs (12 atoms): 10 to 12 s each on 4 vCPUs (Intel Xeon), summing to 46 s.", "VASP, optB88-vdW relaxation in a fixed cell for the elastic constants, 4 runs (12 atoms, 1,444 k-points, 3 steps): 3.4 to 10 min each on 16 vCPUs, summing to 31 min.", "Together these used 8.4 vCPU-hours."]}}